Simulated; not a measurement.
{"formula": "Li2SeO4·H2O", "space_group": "P2_1", "property": "orbital make-up of the electronic states", "method": {"name": "r²SCAN, with Löwdin's projections of the states", "program": "our DFT code", "known_error": "In our tests on 61 crystals, our DFT code and VASP agreed within 0.05 eV on a centre and 1 point on a share nine times in ten, but another choice of orbitals often changes a share by 10 to 60% of itself, and typically moves a centre by 0.1 eV, or by 0.3 for an early metal's d and 0.7 for a metal's p."}, "notes": ["Our DFT code projects the states on free atoms' orbitals, made orthogonal by Löwdin's method, and our own script averages over energy, so counts and shares are approximate.", "A shell's centre is the mean energy of the middle 80% of its filled states, over all its element's atoms, and its marks are the means around their 10% and 90% points. Its count includes its share of the bonds, so a formally empty shell has one too.", "What a shell has below the lowest energy that is counted, as in the 2s bands of N, O and F, is left out, so its count can be short.", "Energies are from the valence-band top, and states are counted down to −12 eV. A shell may have gaps between its marks, so its centre is a mean and needn't be a level. Weight in a distant band can pull a mark far out, and the centre too.", "The shares of the highest filled and the lowest empty state are means over any states that are degenerate with them. Those within 0.3 eV can differ, since a flatter band nearby can outweigh that state.", "These states are calculated without spin–orbit coupling, which would split Se 4p.", "The remaining notes are on the crystal's structure and ground state.", "The gap in r²SCAN is typically 20 to 30% too narrow, by our tests."], "caution": "Some of these results are doubtful; see the notes after them.", "structure": {"cell": {"a": 5.568, "b": 4.955, "c": 8.501, "beta": 107.4}, "sites": [["Li", "2a", 0.058, 0, 0.3989], ["Li", "2a", 0.1823, 0.4905, 0.0023], ["H", "2a", 0.4462, 0.0901, 0.3113], ["H", "2a", 0.4775, 0.1834, 0.4863], ["Se", "2a", 0.2175, 0.9916, 0.7931], ["O", "2a", 0.0564, 0.8702, 0.6121], ["O", "2a", 0.1089, 0.8613, 0.9366], ["O", "2a", 0.1736, 0.3209, 0.7909], ["O", "2a", 0.4163, 1.0303, 0.4127], ["O", "2a", 0.4862, 0.4131, 0.1726]], "relaxed_in": "r²SCAN", "starting_structure": "a calculated one from the Materials Project"}, "values": {"filled_shells": {"H 1s": {"electrons_per_atom": 0.4, "centre_eV": -6.07, "lower_mark_eV": -6.4, "upper_mark_eV": -3.6}, "Se 4p": {"electrons_per_atom": 1.4, "centre_eV": -4.92, "lower_mark_eV": -5.2, "upper_mark_eV": -3.7}, "O 2p": {"electrons_per_atom": 5.0, "centre_eV": -2.03, "lower_mark_eV": -5.6, "upper_mark_eV": -0.2}}, "shares_within_0.3_eV_of_the_valence_band_top_percent": {"O 2p": 99, "the rest": 1}, "shares_within_0.3_eV_of_the_conduction_band_bottom_percent": {"O 2p": 28, "H 1s": 3, "the rest": 69}, "shares_of_the_highest_filled_state_percent": {"O 2p": 99, "the rest": 1}, "shares_of_the_lowest_empty_state_percent": {"O 2p": 24, "H 1s": 3, "the rest": 73}}, "ground_state": {"method": "r²SCAN", "program": "our DFT code", "energy_above_hull_meV_per_atom": 6, "magnetic_order": "none"}, "notes_on_the_results": {"notes": ["The rest of the states lies in shells that aren't named, such as most elements' outer s, or in no orbital, as between the atoms. At the conduction-band bottom it is so large that the named shells are a poor description. Most metals' empty p shells aren't projected on, so their neighbours' counts and shares take in part of that weight."]}, "run_times": {"this_property": ["Our DFT code, r²SCAN single point with density of states (20 atoms, 75 k-points, 847-point k-mesh for the density of states): 37 s on 16 vCPUs (AMD EPYC)."]}}